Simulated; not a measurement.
{"formula": "C4H13NO6P2Zn", "space_group": "P-1", "property": "band gap under pressure", "method": {"name": "r²SCAN+rVV10, from cells of slightly less and more volume with the shape and atoms relaxed, at 0 K", "program": "dft", "known_error": "In our tests of r²SCAN on nine mostly stiff crystals without moments, the gap's dE/d ln V was on average 1.0 eV from the measured one and its dE/dP 7 meV per GPa, though a soft crystal's error per GPa can be many times that."}, "notes": ["Its molecules, chains or layers are only weakly bound to one another, so the modulus, and any slope per GPa, is rough.", "The remaining notes are on the crystal's structure and ground state.", "The gap in r²SCAN+rVV10 is typically 20 to 30% too narrow, by our tests."], "structure": {"cell": {"a": 4.802, "b": 9.891, "c": 10.291, "alpha": 94.08, "beta": 97.98, "gamma": 90.57}, "sites": [["N", "2i", 0.1504, 0.0557, 0.1905], ["H", "2i", 0.0593, 0.4176, 0.3471], ["H", "2i", -0.0084, 0.0608, 0.2485], ["H", "2i", 0.0974, 0.6247, 0.2287], ["H", "2i", 0.066, 0.4841, 0.9037], ["H", "2i", 0.1059, 0.1194, 0.114], ["H", "2i", 0.1583, 0.9579, 0.1508], ["H", "2i", 0.1839, 0.6761, 0.7683], ["H", "2i", 0.2618, 0.579, 0.4858], ["H", "2i", 0.3118, 0.3953, 0.6527], ["H", "2i", 0.3384, 0.0826, 0.2482], ["H", "2i", 0.32, 0.7267, 0.0068], ["H", "2i", 0.4676, 0.3408, 0.4013], ["H", "2i", 0.5032, 0.4904, 0.7888], ["Zn", "2i", 0.3504, 0.1116, 0.6288], ["C", "2i", 0.1068, 0.4073, 0.827], ["C", "2i", 0.1658, 0.5988, 0.6859], ["C", "2i", 0.292, 0.4681, 0.7362], ["C", "2i", 0.3041, 0.6498, 0.5732], ["P", "2i", 0.1809, 0.8135, 0.5288], ["P", "2i", 0.2347, 0.2608, 0.9079], ["O", "2i", 0.001, 0.2097, 0.9785], ["O", "2i", 0.1406, 0.1914, 0.4827], ["O", "2i", 0.2666, 0.8484, 0.3973], ["O", "2i", 0.3039, 0.9155, 0.6441], ["O", "2i", 0.3391, 0.1554, 0.8126], ["O", "2i", 0.5044, 0.6924, 0.986]], "relaxed_in": "r²SCAN+rVV10", "starting_structure": "a measured one from the Crystallography Open Database"}, "values": {"gap_slope_with_pressure_meV_per_GPa": 102, "gap_slope_with_log_volume_eV": -2.02, "least_direct_gap_slope_with_log_volume_eV": -1.78, "hydrostatic_bulk_modulus_GPa": 19.7}, "ground_state": {"method": "r²SCAN+rVV10", "program": "dft", "energy_above_hull_meV_per_atom": 24, "band_gap_eV": 5.54, "magnetic_order": "none"}, "notes_on_the_results": {"notes": ["With 2% less and more volume (steps of 0.02 in ln V), and the shape and atoms relaxed, the pressure changes by +0.42 and −0.37 GPa, which is a bulk modulus of 19.7 GPa. Each 1% of volume changes a by 0.35%, b by 0.38% and c by 0.30%, and the angles too.", "The r²SCAN+rVV10 gap changes by +39 meV when squeezed and by −42 meV when stretched, so dE/d ln V is −2.02 eV and dE/dP is 102.5 meV per GPa.", "The least direct gap changes by +35 meV when squeezed and by −36 meV when stretched, so its dE/d ln V is −1.78 eV and its dE/dP is 90.1 meV per GPa."]}, "run_times": {"this_property": ["r²SCAN+rVV10 relaxation in a fixed cell, 11 runs (54 atoms, 84 k-points): from 15 s (1 step) to 67 s (5 steps) on 16 vCPUs, summing to 8.2 min.", "r²SCAN+rVV10 single point with band energies, 3 runs (54 atoms, 20 k-points, bands at 41 k-points): 8 to 40 s each on 16 vCPUs, summing to 58 s.", "Together these used 2.5 vCPU-hours."]}}